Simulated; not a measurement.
{"formula": "Cu2Ti3O8", "space_group": "C2/m", "property": "electronic permittivity and Born charges", "method": {"name": "HSE06 perturbation theory, with the ions held, on the structure from r²SCAN, in its magnetic order", "program": "dft", "known_error": "In our tests of HSE06 on 15 magnetic insulators, beside four in which it gave no value or didn't finish, the electronic permittivity was typically 6% from the measured one, and no crystal's mean error was much over 10%, except in two compounds of Eu, whose values were 20 and 51% too high."}, "notes": ["The indices and the reflectance, at normal incidence, hold well below the gap and above the vibrations, and the polarisability is by Clausius and Mossotti's relation. A single permittivity is a mean over directions, and the single index and the reflectance follow from the mean electronic permittivity. The principal indices are listed lowest first, and the birefringence is their spread.", "Tensors have x along a and y in the plane of a and b, and a Born tensor is that of the atom at its site's listed position, with a row for each direction of the field. An element's sites are numbered in the structure's order.", "The structure's stability wasn't tested in HSE06.", "The remaining notes are on the crystal's structure and ground state.", "r²SCAN can choose the wrong magnetic order, or give one to a crystal that really has none."], "caution": "Some of these results are doubtful; see the notes after them.", "structure": {"cell": {"a": 9.652, "b": 5.802, "c": 5.111, "beta": 99.85}, "sites": [["Cu", "4i", 0.2796, 0, 0.9474], ["Ti", "2a", 0, 0, 0], ["Ti", "4h", 0, 0.263, 0.5], ["O", "4i", 0.099, 0, 0.3549], ["O", "4i", 0.3956, 0, 0.62], ["O", "8j", 0.1223, 0.2313, 0.8633]], "relaxed_in": "r²SCAN", "starting_structure": "a calculated one from the Open Quantum Materials Database"}, "values": {"electronic_permittivity": 5.06, "refractive_index": 2.25, "principal_refractive_indices": [2.109, 2.25, 2.383], "birefringence": 0.274, "reflectance_below_the_gap": 0.148, "electronic_polarisability_Å3_per_formula_unit": 19.4, "electronic_permittivity_tensor": [[4.45, 0, 0.02], [0, 5.68, 0], [0.02, 0, 5.06]], "born_charges_e": [{"site": "Cu", "mean": 2.33, "tensor": [[2.54, 0, 0.19], [0, 2.61, 0], [0.28, 0, 1.83]]}, {"site": "Ti1", "mean": 5.34, "tensor": [[4.8, 0, -2.02], [0, 4.67, 0], [-0.58, 0, 6.53]]}, {"site": "Ti2", "mean": 5.17, "tensor": [[3.0, 0, 0.65], [0, 6.96, 0], [-0.26, 0, 5.55]]}, {"site": "O1", "mean": -2.8, "tensor": [[-1.53, 0, 0.29], [0, -3.18, 0], [0.35, 0, -3.7]]}, {"site": "O2", "mean": -2.47, "tensor": [[-1.89, 0, 0.6], [0, -3.79, 0], [0.78, 0, -1.72]]}, {"site": "O3", "mean": -2.45, "tensor": [[-2.26, -0.46, -0.36], [-0.6, -2.47, 0.47], [-0.43, 0.29, -2.62]]}]}, "ground_state": {"method": "r²SCAN", "program": "dft", "energy_above_hull_meV_per_atom": 92, "magnetic_order": "antiferromagnetic"}, "notes_on_the_results": {"notes": ["Where the gap without exact exchange is narrow or closed, as it is here, HSE06's electronic permittivity can be far off.", "The remaining notes are on the crystal's structure and ground state.", "Without a U, the gap in r²SCAN of a compound with moments on an open d shell can be several times too narrow."]}, "run_times": {"this_property": ["HSE06 single point (13 atoms, 64 k-points, spin-polarised): 49 s on 16 vCPUs (AMD EPYC).", "HSE06 DFPT permittivity and Born charges with their ground state (13 atoms, 64 k-points, further k-points of its own for the field's response, spin-polarised): 3.6 min on 32 vCPUs (AMD EPYC).", "Together these used 2.1 vCPU-hours."]}}